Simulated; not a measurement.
{"formula": "Sc3Al2B2", "space_group": "Cmmm", "property": "Bader charges", "method": {"name": "r²SCAN, with Bader's analysis of the density", "program": "our DFT code", "known_error": "In our tests on over 100 crystals, our DFT code's and VASP's mean charges of an element differed by 0.01 e in the median, and by about 0.3 e at most, in perchlorates, where our DFT code's match a calculation with all the electrons."}, "notes": ["Sites are numbered by element in the order of the structure's list, and are given only where an element's atoms differ by 0.05 e or more.", "A Bader charge is not an oxidation state: in a salt it's usually smaller, and in an alloy it also counts how the atoms share the space.", "Our own script averages the atoms' charges, and gives any maximum of the density on a bond between two like atoms of a non-metal or metalloid to those atoms.", "Electrons between the atoms, as in an electride, count as an atom's unless the density has a maximum there."], "caution": "The crystal's structure or ground state is in some doubt; see the notes after the results.", "values": {"mean_charges_e": {"Sc": 1.42, "Al": -0.7, "B": -1.43}, "charges_of_unlike_sites_e": {"Sc1": 1.3, "Sc2": 1.47}, "mean_basin_volumes_Å3": {"Sc": 11.2, "Al": 22.3, "B": 13.7}}, "structure": {"cell": {"a": 3.188, "b": 18.374, "c": 3.61}, "sites": [["Sc", "2a", 0, 0, 0], ["Sc", "4i", 0, 0.1803, 0], ["Al", "4j", 0, 0.4067, 0.5], ["B", "4j", 0, 0.2734, 0.5]], "relaxed_in": "r²SCAN", "starting_structure": "a calculated one, made by putting other elements into a structure from the Materials Project or the Crystallography Open Database and relaxing it with the learned potential PET-OMat"}, "ground_state": {"method": "r²SCAN", "program": "our DFT code", "energy_above_hull_meV_per_atom": 25, "magnetic_order": "antiferromagnetic"}, "notes_on_the_results": {"notes": ["The remaining notes are on the crystal's structure and ground state.", "Only some starts reach its moments, and DFT often gives such a metal moments that the real one lacks, so this one's may not be real."]}, "run_times": {"this_property": ["Our DFT code, r²SCAN single point with Bader charges (14 atoms, 400 k-points, spin-polarised): 22 s on 16 vCPUs (AMD EPYC)."]}}